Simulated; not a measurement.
{"formula": "SrCr2F6", "space_group": "C2/m", "property": "lattice thermal conductivity", "of": {"temperature_K": 300}, "method": {"name": "the phonons' Boltzmann equation with three-phonon, four-phonon and isotope scattering but none by spins, and wave-like tunnelling between branches, on forces from r²SCAN+U", "program": "The DFT code, phono3py 4.13 and FourPhonon 1.3, with our own scripts for the force constants", "known_error": "In our test of r²SCAN near 300 K on 7 crystals with such strongly damped phonons, it was typically a factor of 1.4 from the measured value, and mostly too low. None of those was a metal or a magnet, or held hydrogen."}, "notes": ["The crystal is taken as perfectly ordered, and any mixing of its elements on one kind of site, as in a solid solution, would usually lower the conductivity, and greatly if their masses differ widely.", "The conductivity is a mean over directions, for the perfect lattice as it is at 0 K, whether or not that survives to this temperature.", "The force constants were fitted to the forces in 78 randomly displaced supercells, with Born charges found by perturbation theory with PBEsol+U, on the crystal as relaxed in that, with a U of 2.8 eV on Cr.", "The forces are those of the antiferromagnetic state that was calculated, at 0 K. Heat that the spins carry is left out, and so is their scattering of phonons. That scattering would lower the lattice's part, above all where the spins are disordered. In our test at 300 K, MnF₂, MnO and MnTe, and NiO and Fe₂O₃ with a U, came out at 0.7 to 1.4 times their measured conductivities, but Cr₂O₃ at 3.4 times.", "The strongest bonds set the cubic forces' share, which says little of a loosely held atom.", "The carriers' medians are weighted by the heat that each mode carries, and that of the free path needn't be the product of the other two. These medians follow whichever modes still carry the heat, so more scattering can raise them.", "Branches are counted from the lowest at each wavevector.", "The phonons' mesh has 990 wavevectors, and a listed mode's share of the heat is that of all its equivalent wavevectors together. The modes nearest Γ also stand for the longer waves that the mesh misses, so their shares, and those of the lowest frequencies, depend on the mesh. The four-phonon rates are sampled at random, so the lifetime and share of a mode that is scattered mostly that way can be far off.", "Tunnelling between branches is in the conductivity, and is left out of the shares of the heat and of the medians.", "An element's sites are numbered in the order in which the structure lists them.", "The heat capacity and the diffusivity too are the vibrations' alone.", "Wavevectors q are in the reciprocal axes of the conventional cell. After ≡ comes the shortest equivalent one.", "The remaining notes are on the crystal's structure and ground state.", "In our tests on five chlorides and bromides, the gap in r²SCAN with a U was up to 1.5 eV too narrow. We have tested no fluoride, whose gap may be several eV too narrow.", "r²SCAN+U can choose the wrong magnetic order, or give one to a crystal that really has none."], "caution": "Some of these results are doubtful; see the notes after them.", "structure": {"cell": {"a": 5.936, "b": 9.096, "c": 5.14, "beta": 94.42}, "sites": [["Sr", "2a", 0, 0, 0], ["Cr", "4h", 0, 0.3325, 0.5], ["F", "4i", 0.3561, 0, 0.2876], ["F", "8j", 0.1556, 0.1824, 0.7218]], "relaxed_in": "r²SCAN+U (U = 1 eV on Cr)", "starting_structure": "a calculated one from the Alexandria database"}, "values": {"conductivity_W_per_m_K": 1.7, "conductivity_by_axis_W_per_m_K": {"a": 1.4, "b": 1.9, "c": 1.7}, "principal_conductivities_W_per_m_K": [1.1, 1.9, 1.9], "isotopically_pure_conductivity_W_per_m_K": 1.7, "conductivity_in_100_nm_grains_W_per_m_K": 1.5, "conductivity_by_axis_within_one_100_nm_grain_W_per_m_K": {"a": 1.2, "b": 1.8, "c": 1.5}, "frequency_below_which_heat_is_carried_in_100_nm_grains_cm-1": {"50%": 55, "90%": 254}, "percent_of_heat_by_the_lowest_three_branches_in_100_nm_grains": 62, "lattice_thermal_diffusivity_mm2_per_s": 0.71, "isochoric_heat_capacity_MJ_per_m3_K": 2.36, "heat_carriers": {"median_free_path_nm": 4.3, "median_speed_km_per_s": 2.3, "median_lifetime_ps": 1.9, "percent_of_heat_capacity_that_carries_half_the_heat": 2.2}, "frequency_below_which_heat_is_carried_cm-1": {"50%": 49, "90%": 231}, "percent_of_heat_by_frequency_cm-1": {"0 to 50": 51, "50 to 100": 25, "100 to 150": 9, "150 to 200": 4, "200 to 250": 3, "250 to 300": 2, "300 to 350": 0, "350 to 400": 2, "over 400": 5}, "percent_of_heat_by_branch": {"1": 24, "2": 28, "3": 15, "4": 6, "5": 4, "6": 3, "7 to 27": 21}, "modes_that_carry_the_most_heat": [{"branch": 3, "at": "q = (1/9, 0, 0)", "equivalent_wavevectors": 2, "frequency_cm-1": 29, "speed_km_per_s": 4.7, "lifetime_ps": 13, "percent_of_heat": 2.4}, {"branch": 2, "at": "q = (0, 1/5, 1/11)", "equivalent_wavevectors": 4, "frequency_cm-1": 22, "speed_km_per_s": 3.0, "lifetime_ps": 14, "percent_of_heat": 2.0}, {"branch": 2, "at": "q = (1/9, 0, 0)", "equivalent_wavevectors": 2, "frequency_cm-1": 17, "speed_km_per_s": 2.9, "lifetime_ps": 26, "percent_of_heat": 1.8}, {"branch": 3, "at": "q = (0, 0, 1/11)", "equivalent_wavevectors": 2, "frequency_cm-1": 24, "speed_km_per_s": 4.1, "lifetime_ps": 13, "percent_of_heat": 1.6}, {"branch": 1, "at": "q = (0, 0, 1/11)", "equivalent_wavevectors": 2, "frequency_cm-1": 16, "speed_km_per_s": 2.9, "lifetime_ps": 24, "percent_of_heat": 1.6}, {"branch": 2, "at": "q = (0, 0, 1/11)", "equivalent_wavevectors": 2, "frequency_cm-1": 18, "speed_km_per_s": 3.0, "lifetime_ps": 19, "percent_of_heat": 1.3}, {"branch": 2, "at": "q = (1/9, 1/5, 0)", "equivalent_wavevectors": 4, "frequency_cm-1": 28, "speed_km_per_s": 3.2, "lifetime_ps": 7.7, "percent_of_heat": 1.2}, {"branch": 1, "at": "q = (1/9, 1/5, 1/11)", "equivalent_wavevectors": 4, "frequency_cm-1": 22, "speed_km_per_s": 2.8, "lifetime_ps": 11, "percent_of_heat": 1.2}], "heat_capacity_weighted_anharmonic_linewidth_percent_of_frequency": 6.4, "cubic_forces_at_classical_thermal_displacements_percent_of_harmonic": 23, "four_phonon_percent_of_heat_carrying_phonons_scattering": 17, "tunnelling_percent_of_conductivity": 23}, "ground_state": {"method": "r²SCAN+U", "program": "dft", "energy_above_hull_meV_per_atom": 71, "magnetic_order": "antiferromagnetic"}, "notes_on_the_results": {"notes": ["The direction of the lowest principal value lies 33° from a.", "The conductivity would be 18% higher without four-phonon scattering, and 1% lower in the relaxation-time approximation.", "Our own correction for the longest sound waves, which phono3py's mesh samples poorly, gives 7% of the conductivity.", "The grains' walls are taken to scatter every phonon. The conductivity in grains includes 0.38 W/(m K) of tunnelling, which was calculated again with the walls' scattering added to the modes' widths. The values by axis within one grain include tunnelling.", "Tunnelling isn't calculated again for the mean values without four-phonon scattering and with one isotope of each element, but is held at 0.38 W/(m K).", "By the fitted force constants, the lowest optical mode at Γ is 79 cm⁻¹, with 67% of its kinetic energy on F (55% on F2 and 12% on F1) and 32% on Sr; and the lowest mode of the waves that double the cell, at the zone-boundary point q = (1, 0, 0) ≡ (0, 1, 0), is 16 cm⁻¹, with 81% of its kinetic energy on F (76% on F2) and 19% on Cr. Under 40 cm⁻¹ the fit can be off by tens of cm⁻¹, and can hide a weak instability. A mode can be low because its atoms are heavy, so these shares needn't show which atom is held most loosely.", "At 300 K its phonons are strongly damped. Heat then also shifts their frequencies, which is left out, and can change the value by a third or more.", "In its harmonic spectrum, by frozen waves, a mode at Γ or on the zone's boundary is too soft, beside the calculation's noise, to be sure of its frequency or that it's real.", "The remaining notes are on the crystal's structure and ground state.", "The lowest calculated mixture of competing phases rests on the fitted energy of Cr, with which that metal's compounds are usually off by 0.1 eV for each of its atoms, and seldom by over 0.3. Alloys and other metal-rich compounds of Cr are left out in r²SCAN+U, and one of them might lower the mixture."]}, "run_times": {"this_property": ["Drawing of randomly displaced supercells: 2 s on 4 vCPUs (AMD EPYC).", "r²SCAN+U single point, 82 runs (spin-polarised): from 13 s (54 atoms, 4 k-points) to 67 s (90 atoms, 4 k-points) on 16 vCPUs, summing to 38 min.", "PBEsol+U single point, 4 runs (18 atoms, spin-polarised): from 5 s (24 k-points, light settings) to 14 s (36 k-points) on 4 vCPUs (Intel Xeon), summing to 35 s.", "PBEsol+U single point (18 atoms, 144 k-points, spin-polarised): 11 s on 16 vCPUs (AMD EPYC).", "PBEsol+U search for the lowest filling of the orbitals, 2 runs (18 atoms, 12 k-points, spin-polarised, light settings): 4 to 15 s each on 4 vCPUs (Intel Xeon).", "PBEsol+U relaxation (18 atoms, 36 k-points, spin-polarised, 6 steps): 9 s on 16 vCPUs (AMD EPYC).", "PBEsol+U single point with band energies, 2 runs (18 atoms, 144 k-points, spin-polarised): 21 s (bands at 99 k-points) and 37 s (bands at 45 k-points) on 16 vCPUs.", "PBEsol+U DFPT permittivity and Born charges with their ground state (18 atoms, 60 k-points, further k-points of its own for the field's response, spin-polarised): 42 s on 16 vCPUs (Intel Xeon).", "phono3py and FourPhonon, phonon Boltzmann transport with three-phonon scattering and randomly sampled four-phonon processes, after a fit of force constants to given forces (9 atoms, 990 three-phonon q-points): 5.5 min on 16 vCPUs (Intel Xeon).", "Together these used 12 vCPU-hours."]}}